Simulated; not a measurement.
{"formula": "La2CoGa7", "space_group": "P-4m2", "property": "magnetic ground state among collinear orders", "method": {"name": "r²SCAN", "program": "dft", "known_error": "On metals of V to Ni other than oxides and halides in our tests, it told rightly whether a magnet has a net moment or is an antiferromagnet in 82 of 96, made strong magnets' net moments 14% too large on average, and gave moments to 13 of 22 that have no magnetic order. Its competing phases and elements may have used any of our builds. Put on one zero, their energies agreed within 0.13 meV per atom in nine of ten, but about one magnetic run in fifty ended in another state."}, "notes": ["The moments are spins alone, and a site's is that within a sphere whose radius is about 0.4 of its atom's shortest bond.", "r²SCAN puts the magnetic metals Cr, Fe and Co too low in energy beside many of their compounds, so one that has been made can seem unstable, most of all where that element is among its competing phases.", "Plain r²SCAN's moments in the antiferromagnetic metals that we tested were about right where the measured ones are large, but 1 to 2 μB too high where those are about 2 μB or less. Plain r²SCAN also gives moments, small or large, to many metals that have no magnetic order."], "caution": "Some of these results are doubtful; see the notes after them.", "values": {"magnetic_order": "antiferromagnetic", "kind_of_order_is_decided_in_this_method": true, "net_moment_μB_per_formula_unit": 0.0, "site_moments_μB": {"Co": [1.79, -1.79]}, "list_of_orders": [{"order": "spins opposed in none of the Co–Co pairs at 4.32 Å and all at 10.52 Å", "energy_meV_per_magnetic_atom": -5.3}, {"order": "the ground state's order (spins opposed in 3/4 of the Co–Co pairs at 4.32 Å and all at 10.52 Å)", "energy_meV_per_magnetic_atom": -4.9}, {"order": "spins opposed in half of the Co–Co pairs at 4.32 Å and all at 10.52 Å", "energy_meV_per_magnetic_atom": -2.6}, {"order": "spins opposed in half of the Co–Co pairs at 4.32 Å and none at 10.52 Å", "energy_meV_per_magnetic_atom": -1.4}, {"order": "parallel spins", "energy_meV_per_magnetic_atom": 0}, {"order": "spins opposed in all of the Co–Co pairs at 4.32 Å and none at 10.52 Å", "energy_meV_per_magnetic_atom": 12.1}]}, "structure": {"cell": {"a": 4.315, "c": 10.518}, "sites": [["La", "2g", 0, 0.5, 0.2456], ["Co", "1a", 0, 0, 0], ["Ga", "1b", 0.5, 0.5, 0], ["Ga", "1c", 0.5, 0.5, 0.5], ["Ga", "1d", 0, 0, 0.5], ["Ga", "2g", 0, 0.5, 0.6357], ["Ga", "2g", 0, 0.5, 0.8739]], "relaxed_in": "r²SCAN", "starting_structure": "a calculated one from the Materials Project"}, "ground_state": {"method": "r²SCAN", "program": "dft", "energy_above_hull_meV_per_atom": 46}, "notes_on_the_results": {"notes": ["By their coarse meshes of k-points, the list's energies can be several meV off.", "Spins are opposed in 3/4 of the Co–Co pairs at 4.32 Å and in half at 6.10 Å.", "This is the lowest state found from eight collinear starts. The list's distances and energies, per Co, are from rougher runs with fewer k-points, on the structure relaxed from parallel spins. With the two compared states relaxed and with the full k-points, this state lies 7.8 meV per Co below parallel spins. The order that is lowest in the list ends 5.1 meV per Co above this one. The list leaves out further states, from +23 up.", "By our own fit to the orders' energies, the couplings compete. So a non-collinear order, which this search leaves out, may be lower.", "In its magnetic order, a distortion shifts atoms by up to 0.03 Å, which is averaged out in the structure that is given."]}}